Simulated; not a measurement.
{"formula": "Na3LiMn2O6", "space_group": "C2/m", "property": "magnetic ordering temperature, exchange couplings and magnons", "method": {"name": "r²SCAN+U (U = 1.7 eV on Mn) fit to collinear orders' energies, with a classical Monte Carlo", "program": "The DFT code and UppASD 6.0.2", "known_error": "On oxides and fluorides with a U it was mostly too low, and came within a quarter of the measured ordering temperature for 7 of 9 in our first test but only 1 of 11 in a second, where it gave 0.1 to 2 times the measured one, and it was far too high for a ferromagnetic iodide."}, "notes": ["These values belong to the calculated collinear order, which may well not be the real one, and another order would have others.", "The couplings are from the energies of collinear orders, with the relaxed crystal held. 20 runs were made, in cells of up to 24 atoms. The k-meshes have 45 to 100 points.", "The Curie–Weiss temperature is much rougher than an ordering temperature, and can have the wrong sign where couplings compete.", "A coupling's neighbours are the number of such pairs that an atom of its first site has, on average.", "With the same couplings, quantum spins S would have mean-field and Curie–Weiss temperatures (S + 1)/S times as large as these classical ones.", "With a U the couplings and magnons may still be too strong. Classical spins order too low, which can hide that in the temperature.", "The remaining notes are on the crystal's structure and ground state.", "In our tests on oxides, the gap in r²SCAN with a U missed measured ones by 0.5 eV on average, and was about as often too wide as too narrow.", "r²SCAN+U can choose the wrong magnetic order, or give one to a crystal that really has none."], "caution": "Some of these results are doubtful; see the notes after them.", "values": {"curie_temperature_K": 19, "mean_field_temperature_K": 34, "curie_weiss_temperature_K": 34, "model_keeps_the_order": true, "magnon_bandwidth_meV": 9.1, "spin_wave_stiffness_meV_Å2": 5.1, "exchange_stiffness_pJ_per_m": 0.11, "mean_spins_with_what_they_induce_μB": {"Mn": 3.0}, "chief_couplings": [{"pair": "Mn–Mn", "distance_Å": 2.92, "neighbours": 2, "J_meV": 1.97}, {"pair": "Mn–Mn", "distance_Å": 2.92, "neighbours": 1, "J_meV": 1.56}, {"pair": "Mn–Mn", "distance_Å": 5.06, "neighbours": 2, "J_meV": 0.7}, {"pair": "Mn–Mn", "distance_Å": 5.06, "neighbours": 4, "J_meV": 0.66}, {"pair": "Mn–Mn", "distance_Å": 5.52, "neighbours": 2, "J_meV": 0.06}, {"pair": "Mn–Mn", "distance_Å": 5.52, "neighbours": 2, "J_meV": 0.02}, {"pair": "Mn–Mn", "distance_Å": 5.84, "neighbours": 1, "J_meV": -0.75}, {"pair": "Mn–Mn", "distance_Å": 6.25, "neighbours": 4, "J_meV": -0.07}, {"pair": "Mn–Mn", "distance_Å": 6.9, "neighbours": 6, "J_meV": 0.03}]}, "structure": {"cell": {"a": 5.06, "b": 8.767, "c": 5.524, "beta": 107.86}, "sites": [["Na", "2a", 0, 0, 0], ["Na", "4g", 0, 0.3418, 0], ["Li", "2d", 0, 0.5, 0.5], ["Mn", "4h", 0, 0.1671, 0.5], ["O", "4i", 0.2075, 0, 0.6962], ["O", "8j", 0.2458, 0.3202, 0.6974]], "relaxed_in": "r²SCAN+U (U = 1.7 eV on Mn)", "starting_structure": "a calculated one from the Alexandria database"}, "ground_state": {"method": "r²SCAN+U", "program": "dft", "energy_above_hull_meV_per_atom": 0, "magnetic_order": "ferromagnetic", "kind_of_order_is_decided_in_this_method": false}, "notes_on_the_results": {"notes": ["They are fitted to E = −Σ J e·e over pairs of unit vectors, so a positive J favours parallel spins. There are 11 couplings, out to 6.9 Å, which take in those of longer bonds. The fit has no separate term for 2 bonds within that reach, the shortest at 5.85 Å, so their couplings are either missing or taken in by others. The fit misses the energies by 0.00 meV per spin, where those energies span 6.8 meV per spin.", "All of one atom's couplings add up to: Mn +8.84 meV.", "In the model this order is stable against every small turn, so no spiral, canting or other order lies lower.", "In one direction its order has next to no stiffness, since its layers or chains are hardly coupled or since couplings cancel, and a lone layer or chain of such spins never quite orders. So the Monte Carlo's figure is only an estimate: the temperature at which the order spreads across the finite sample that was simulated, or across one of its layers. Whether and where the real crystal orders would depend on its anisotropy and on quantum fluctuations, which are left out.", "The magnons are from linear spin-wave theory without anisotropy. Their stiffness is the geometric mean of three principal values that run from 0.34 to 26 meV Å².", "The remaining notes are on the crystal's structure and ground state.", "The magnetic order is undecided, since the lowest states are too close to rank with confidence.", "The gap depends on the order: in r²SCAN+U and on the same k-points, another state, with opposed spins and no net moment, has a gap that is 0.18 eV wider."]}, "run_times": {"this_property": ["r²SCAN+U single point, 5 runs (spin-polarised): from 15 s (12 atoms, 100 k-points) to 24 s (24 atoms, 45 k-points) on 4 vCPUs (Intel Xeon), summing to 97 s.", "r²SCAN+U single point, 15 runs (24 atoms, 48 k-points, spin-polarised): 5 to 21 s each on 16 vCPUs, summing to 2.6 min.", "UppASD, classical Heisenberg Monte Carlo temperature scan with the model's ground state and spin waves (2 spins and 24 couplings per cell, supercells of some thousands of spins): 33 s on 16 vCPUs (Intel Xeon).", "Together these used 58 vCPU-minutes."]}}